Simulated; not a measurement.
{"formula": "LuN", "space_group": "Fm-3m", "property": "phonon spectrum", "method": {"name": "harmonic phonons by finite displacements in r²SCAN", "program": "The DFT code for the forces and phonopy 4.13 for the interpolation, with our own scripts for the force constants and sums", "known_error": "In our tests of r²SCAN on insulators without moments, the highest optical frequency at Γ, without any longitudinal shift, was typically 1.3% from the measured one (91 crystals) and the entropy at 298 K 1.2% (62), with nine in ten within about 6 and 4%, but one soft polar mode was 30% too low."}, "notes": ["In our runs in r²SCAN the transverse optical mode of such rare-earth nitrides was soft, and imaginary in LaN, NdN and SmN, whose measured structures are cubic. Other calculations also find cubic LaN unstable at 0 K, but stable at 500 K (Chen et al., arXiv:2104.12879). So the real mode may be much stiffer at room temperature, and any value that rests on it is doubtful.", "The force constants are from frozen waves at 8 distinct wavevectors, on a superlattice that is at least 13 Å across.", "The sums over the modes are given whether or not the crystal survives to each temperature, and leave out anharmonicity and thermal expansion.", "An instability between the calculated wavevectors could be missed, as could a weak one to a uniform strain.", "The Debye temperature is that of a Debye spectrum with the same mean frequency, and can lie far from the usual one, which rests on the sound waves.", "The dispersion's lines are in the reciprocal axes of the conventional cell, and run from Γ up to the wave that doubles the primitive cell. A point with * is interpolated, which is least sure for the lowest branches, and can make a real mode imaginary. Without the LO–TO splitting, its longitudinal modes may be too low at ζ = 0, and any interpolated point is less sure."], "caution": "Some of these results are doubtful; see the notes after them.", "structure": {"cell": {"a": 4.737}, "sites": [["Lu", "4a", 0, 0, 0], ["N", "4b", 0.5, 0.5, 0.5]], "relaxed_in": "r²SCAN", "starting_structure": "a measured one from the Crystallography Open Database"}, "values": {"has_imaginary_modes": false, "highest_frequency_cm-1": 623, "optical_frequencies_at_gamma_cm-1": [226, 226, 226], "frequencies_at_zone_boundary_cm-1": {"L": [103, 103, 229, 427, 427, 601], "X": [125, 125, 177, 336, 336, 493]}, "dispersion_cm-1": {"(ζ, 0, 0)": {"ζ = 0": [0, 0, 0, 226, 226, 226], "ζ = 1/4*": [61, 61, 90, 282, 282, 430], "ζ = 1/2": [96, 96, 150, 317, 317, 563], "ζ = 3/4*": [117, 117, 174, 328, 328, 533], "ζ = 1": [125, 125, 177, 336, 336, 493]}, "(ζ, ζ, 0)": {"ζ = 0": [0, 0, 0, 226, 226, 226], "ζ = 1/4*": [62, 85, 130, 330, 331, 521], "ζ = 1/2": [101, 132, 191, 408, 427, 572], "ζ = 3/4*": [124, 164, 169, 402, 463, 491], "ζ = 1": [125, 125, 177, 336, 336, 493]}, "(ζ, ζ, ζ)": {"ζ = 0": [0, 0, 0, 226, 226, 226], "ζ = 1/8*": [49, 49, 90, 276, 276, 407], "ζ = 1/4": [80, 80, 160, 358, 358, 587], "ζ = 3/8*": [97, 97, 207, 411, 411, 621], "ζ = 1/2": [103, 103, 229, 427, 427, 601]}}, "density_of_states": {"bin_width_cm-1": 40, "percent_of_modes": [0, 2, 17, 16, 12, 3, 0, 1, 5, 8, 16, 4, 4, 5, 6, 1]}, "mean_frequency_cm-1": 292, "mean_frequency_by_element_cm-1": {"Lu": 139, "N": 445}, "debye_temperature_of_the_mean_frequency_K": 560, "widest_gap_cm-1": 0, "zero_point_energy_meV_per_atom": 54.3, "vibrational_free_energy_meV_per_atom": {"50 K": 54, "100 K": 52, "200 K": 40, "298 K": 19, "600 K": -82, "1000 K": -272}, "vibrational_entropy_J_per_K_mol_atoms": {"50 K": 1.8, "100 K": 6.7, "200 K": 16.2, "298 K": 23.7, "600 K": 39.4, "1000 K": 51.7}, "isochoric_heat_capacity_J_per_K_mol_atoms": {"50 K": 4.4, "100 K": 10.1, "200 K": 17.2, "298 K": 20.6, "600 K": 23.7, "1000 K": 24.5}, "isochoric_specific_heat_at_298_K_J_per_g_K": 0.218, "mean_on_site_force_constant_N_per_m": {"Lu": 224, "N": 169}, "rms_displacement_along_one_axis_at_298_K_Å": {"Lu": 0.055, "N": 0.064}, "rms_displacement_along_one_axis_at_0_K_Å": {"Lu": 0.028, "N": 0.053}}, "measured": ["The measured highest infrared-active phonon that isn't an LO mode is 273 cm⁻¹, by infrared spectroscopy (quoted by Markwitz et al., arXiv:2608.29994, 2026).", "A measured frequency includes anharmonicity, which a harmonic one leaves out, and a mode that the measurement doesn't see can lie higher.", "Measured on LuN (Fm-3m): highest zone-centre phonon 273 cm⁻¹ (film, far-infrared FTIR)."], "ground_state": {"method": "r²SCAN", "program": "dft", "energy_above_hull_meV_per_atom": 0, "magnetic_order": "none"}, "notes_on_the_results": {"notes": ["With so small a gap the electrons are smeared by 0.15 eV, as a metal's are, which can put some of them across it.", "The band gap in r²SCAN is too small for Born charges, so the LO–TO splitting is left out near Γ, and the top of each band of modes may be too low. So may the highest frequency, and any gap between the bands may be too wide or not be real.", "The zone's boundary is listed only where a wave doubles the cell. The softest mode there has 100% of its kinetic energy on Lu, and moves the atoms mostly across the wavevector. Lu moves furthest.", "The spectrum has no gap wider than 6 cm⁻¹.", "The remaining notes are on the crystal's structure and ground state.", "In r²SCAN, a gap as narrow as this crystal's is often half the real one, or less."]}, "run_times": {"this_property": ["r²SCAN single point (2 atoms, 20×20×20 k-mesh): 9 s on 4 vCPUs (AMD EPYC).", "r²SCAN single point, 11 runs: from 22 s (4 atoms, 4,000 k-points) to 88 s (8 atoms, 2,000 k-points) on 16 vCPUs (AMD EPYC), summing to 8.8 min.", "phonopy, phonon spectrum and thermal properties from given force constants (2 atoms): 2 s on 4 vCPUs (AMD EPYC).", "phonopy, phonon density of states from given force constants (2 atoms): 2 s on 4 vCPUs (AMD EPYC).", "phonopy, phonon dispersion from given force constants (2 atoms): 1 s on 4 vCPUs (AMD EPYC).", "Together these used 2.4 vCPU-hours."]}}